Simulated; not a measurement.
{"formula": "Pa6BCl15", "space_group": "Im-3m", "property": "electric field gradients and quadrupole couplings", "method": {"name": "r²SCAN+rVV10", "program": "dft", "known_error": "In our tests on 74 crystals, none a known magnet or with a U, 83 quadrupole couplings lay typically 10% from the measured ones, but small ones can be far off, and in four salts with nearly degenerate d orbitals Fe's Mössbauer splittings were mostly 1.6 to 3 times too large."}, "notes": ["The gradients are for atoms at rest. Vzz is the tensor's principal value of largest size. A coupling is the size of eQVzz/h, for the isotope's tabulated quadrupole moment Q (Stone, IAEA, INDC(NDS)-0833, 2021). A site's number counts its element's sites in the structure's order.", "Spin–orbit coupling is left out, which can move the gradients at and beside Pa. In our tests it moved some heavy elements' by next to nothing, and Bi's in Bi₂Se₃ by over half.", "The remaining notes are on the crystal's structure and ground state.", "Few compounds of Pa have been made, so a missing competing phase is likelier than usual.", "A partly filled 5f shell has several states in r²SCAN, and a calculation can end in one that is up to 0.1 eV per atom above the lowest, with another gap and another ranking of the magnetic orders.", "r²SCAN puts the filled 5f levels of protactinium too high and the empty ones too low, so the real gap may be much wider than r²SCAN's, as it was by 1.5 to 2 eV in our tests of three dioxides.", "The ground state's band edges weren't searched for again with spin–orbit coupling, so its gap with that may be too wide. The ground state's two gaps alone don't show whether spin–orbit coupling has inverted the bands.", "With spin–orbit coupling a gap in r²SCAN+rVV10 is usually too narrow, unless the bands are inverted, so it needn't be nearer the real one than the gap without.", "r²SCAN+rVV10 can choose the wrong magnetic order, or give one to a crystal that really has none."], "caution": "The crystal's structure or ground state is in some doubt; see the notes after the results.", "structure": {"cell": {"a": 10.716}, "sites": [["Pa", "12e", 0.2404, 0, 0], ["B", "2a", 0, 0, 0], ["Cl", "6b", 0, 0.5, 0.5], ["Cl", "24h", 0, 0.2538, 0.2538]], "relaxed_in": "r²SCAN+rVV10", "starting_structure": "a calculated one from the Alexandria database"}, "values": {"sites": {"Pa": {"Vzz_1e21_V_per_m2": null}, "B": {"Vzz_1e21_V_per_m2": -0.094, "asymmetry": 0.0, "isotope": "11B", "quadrupole_coupling_size_MHz": 0.092, "highest_NQR_line_MHz": 0.046}, "Cl1": {"Vzz_1e21_V_per_m2": 7.33, "asymmetry": 0.0, "Vzz_axis": "along ⟨100⟩ (towards a neighbouring Pa)", "isotope": "35Cl", "quadrupole_coupling_size_MHz": 14.5, "highest_NQR_line_MHz": 7.24}, "Cl2": {"Vzz_1e21_V_per_m2": -2.93, "asymmetry": 0.22, "Vzz_axis": "along ⟨100⟩", "isotope": "35Cl", "quadrupole_coupling_size_MHz": 5.79, "highest_NQR_line_MHz": 2.92}}}, "ground_state": {"method": "r²SCAN+rVV10", "program": "dft", "energy_above_hull_meV_per_atom": 84, "magnetic_order": "antiferromagnetic"}, "notes_on_the_results": {"notes": ["In 10²¹ V/m², Vzz comes out as −12.7 (asymmetry 0.61) at Pa. That isn't given as a value, since the f shell may be partly filled, and this calculation can't be relied on for which of its orbitals are filled.", "By Löwdin's projections, Cl1's p orbital along the axis of Vzz holds 1.67 electrons, and the two across it 1.84 each on average; Cl2's p orbital along the axis of Vzz holds 1.81 electrons, and the two across it 1.74 each on average. These counts move charge from anions to cations, so they compare only between sites with like neighbours, and to about 0.03 electron. In our tests an imbalance of under 0.2 electron followed the gradient poorly.", "The gradients are those of the magnetic state, whose order, uneven filling of the orbitals or slight distortion can give a site a gradient or an asymmetry that the structure's symmetry forbids. Where it makes a site's atoms differ, the largest is given. Vzz runs from −2.93 to −2.44 at Cl2 and from −12.7 to −9.8 at Pa. An NQR line leaves out the hyperfine field of that order, which would split it.", "The remaining notes are on the crystal's structure and ground state.", "The ground state's moments on protactinium are the spins alone, without the orbital moments that spin–orbit coupling brings. The real moments on protactinium, and their order, may be quite different, or they may vanish.", "In its magnetic order, a distortion strains the crystal by up to 0.3% and shifts atoms by up to 0.05 Å, which is averaged out in the structure that is given."]}, "run_times": {"this_property": ["r²SCAN+rVV10 single point with electric field gradients (44 atoms, 32 k-points, spin-polarised): 10 min on 16 vCPUs (Intel Xeon).", "r²SCAN+rVV10 single point (44 atoms, 32 k-points, spin-polarised): 4.8 min on 16 vCPUs (AMD EPYC).", "Together these used 4.1 vCPU-hours."]}}